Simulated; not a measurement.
{"title": "HF breaking the Si–Si chain bond of (*Si)(*SiH)SiF₂, with NH₃ as the proton's relay, on Si(110), with one H on each top Si atom (after 1 HF)", "sort": "cleavage of a chain bond", "process": "chemical etching, by neutral molecules or atoms in a vacuum, with no ions, light or solvent", "equation": "(*Si)(*SiH)SiF₂ + HF(g) + NH₃(g) → (*Si)SiF₃ + *SiH₂ + NH₃(g)", "notation": "A star marks an atom that is bound to the rest of the solid, a dot a dangling bond, and (g) one molecule or atom in the gas.", "surface": "Si(110), with one H on each top Si atom. On the reacting Si atom, F took the place of H. The surface had already been through (*Si)(*SiH)₂SiF + HF(g) → (*Si)(*SiH)SiF₂ + *SiH₂. Each earlier step gave the lowest such product that a search found, whatever its barrier.", "molecules": ["HF, hydrogen fluoride", "NH₃, ammonia"], "series": [{"series": "A molecule breaks one of a surface atom's bonds (the etchant: HF; the surface: Si(110), with one H on each top Si atom; the site: 1; the bond: to *SiH (a chain bond); the atom's end groups: F₂; the atom's bonds to the solid: 2; the earlier steps: 1 × HF)", "what_changes": "the proton's relay", "here": "NH₃"}, {"series": "A molecule breaks one of a surface atom's bonds (the etchant: HF; the proton's relay: NH₃; the surface: Si(110), with one H on each top Si atom; the site: 1; the atom's end groups: F₂; the atom's bonds to the solid: 2; the earlier steps: 1 × HF; the kind of bond: one to the solid)", "what_changes": "the bond", "here": "to *SiH (a chain bond)"}, {"series": "A molecule breaks one of a surface atom's bonds (the etchant: HF; the proton's relay: NH₃; the atom's end groups: F₂; the atom's bonds to the solid: 2; the earlier steps: 1 × HF; the kind of bond: one to the solid)", "what_changes": "the surface and its site, and where an atom has unlike bonds the one that breaks", "here": "Si(110), with one H on each top Si atom; site 1; (*Si)(*SiH)SiF₂; bond to *SiH (a chain bond)"}, {"series": "A molecule breaks one of a surface atom's bonds (the etchant: HF; the proton's relay: NH₃; the surface: Si(110), with one H on each top Si atom; the site: 1; the atom's end groups at first: F; the kind of bond: one to the solid; the earlier steps' gas: HF)", "what_changes": "the number of earlier steps on that atom, and where an atom has unlike bonds the one that breaks", "here": "1, (*Si)(*SiH)SiF₂, bond to *SiH (a chain bond)"}], "method": {"slab": "The slab was cut from the bulk crystal, with 5 atomic layers and an H-capped back. The lowest layer and its H are held. For this record DFT relaxed all but the 24 held atoms of the slab's 86 (Si₆₀H₂₄F₂), in a periodic cell of 11.53 by 10.87 Å at 90° (1.25 nm²) that is 27.5 Å high. The cell's sides and the held atoms' places were set beforehand, with our DFT code, another plane-wave PAW code.", "dft": "Plane-wave PAW DFT in VASP 6.6.1, with a cutoff of 500 eV, a 2×2 mesh of k-points shifted from Γ by 0.5 and 0.5 of a step, Gaussian smearing of 0.01 eV and a dipole correction. Each gas is one molecule in a box, at the same cutoff. The PAW datasets are VASP's F_GW_new, H_GW, N_GW_new and Si, whose projectors are applied in real space on slabs. Structures were converged on r²SCAN+rVV10's own forces, to 0.03 eV/Å unless a doubt says otherwise, by our optimiser, in which a learned potential only chooses the next point. Each energy is then a single point from a fresh start, with its total moment held at a whole number. Where a closed shell on a slab had orbitals that polarise easily, or a narrow gap, a start with opposed moments was tried too, and a triplet if that won, if the gap was narrow or, in r²SCAN+rVV10, if one atom had filled and empty levels close together. A molecule with a small gap was tried at other total moments. Other methods began from r²SCAN+rVV10's moments, and on a slab kept an open shell's total. The lowest state is given, and that search can miss a lower one. The values in HSE06-D3(BJ), rev-vdW-DF2 and RPBE are such single points on r²SCAN+rVV10's structures, and not those methods' own minima or saddles. RPBE has no dispersion term, so can put a state that dispersion binds, as it does a large adsorbed molecule, far too high. Short launches in RPBE start each run, seed its spins, and print the charges of r²SCAN+rVV10's orbitals, which they then hold still. Their energies and forces, of which VASP can warn, aren't used. HSE06's exact exchange is on VASP's coarser grid (PRECFOCK = Fast), which by an estimate puts about 1% of such cases off by 0.02 to 0.05 eV, or over 10% of a small value.", "search": "Paths were searched with the potential PET-MAD (PET-MAD-S 1.6, learned from r²SCAN without spin), with D3(BJ) added. From 1 choice of reacting atoms it relaxed 183 poses with the bonds half made, tried to climb from 12 of them to saddles, and drove the bonds from 16 other starts, and found 21 paths, repeats included. 4 of the lowest paths were then tried in DFT. The record gives one that runs downhill from the gas if there is one, and otherwise the lowest, preferring those without side reactions. Each saddle has a negative curvature in DFT, and was followed down on both sides. A lower path, or another reaction altogether, may exist. Any barrier between the gas and the path's start wasn't searched for in DFT. Beside those counts, a second search from 26 new starts, with another learned potential, offered DFT one further path. The lowest product was also sought by a second search, from new starts.", "clusters": "A value “on a cluster” is the slab's in HSE06-D3(BJ), plus the named method's less HSE06-D3(BJ)'s on H18F3NSi6, which is cut from each structure around the reacting atoms, with H on its 10 cut bonds. A gas is its own cluster. Those runs are PySCF's, all-electron and scalar-relativistic (X2C), with density fitting and no counterpoise correction. The functionals are in x2c-TZVPPall with added diffuse functions, and the VV10 and rVV10 terms are evaluated on densities that were converged without them. CCSD(T) is on restricted Hartree–Fock orbitals in x2c-TZVPPall, with a frozen core, and without the empty natural orbitals that MP2 and HSE06 hardly fill. MP2 adds those orbitals and the step to x2c-QZVPPall with diffuse functions, without extrapolating. Whatever the cluster leaves out, such as most of a molecule's binding by dispersion, stays the hybrid's. As a test of the cut, the change from r²SCAN+rVV10 to HSE06-D3(BJ) in the barrier differs by 0.02 eV between cluster and slab, or 2% of that value. In six steps of deposition, ωB97M-V's values on a cluster lay a mean 0.07 eV (6%) from its values on the whole slab in our DFT code, mostly binding more, and 0.19 eV (25%) for one adsorption.", "zero_point_terms": "They are harmonic, from the vibrations of 15 atoms at and around the reacting bonds, with all the others held. DFT's are from central differences of 0.03 Å, which soften the turning of an X–H, so that a free H₂'s or HF's reads up to about 200i cm⁻¹. "}, "known_errors": ["Where 17 saddles from the same search were set against experiments, mostly for small molecules on silicon and metals, r²SCAN+rVV10's energy from the gas was off by 0.38 eV on average (70% of their mean size), and too low in 16. Against seven measured activation energies of eliminations from silanes, halodisilanes and germanes in the gas, r²SCAN+rVV10 with zero-point terms was off by 0.18 eV on average (8%), and missed our mark on the changes between like reactions (0.28 eV off, or about 100% of their mean size). On those molecules ωB97M-V (7%) and CCSD(T) (5%) met our marks. The highest step of one atom's removal didn't predict the measured activation energies of eight whole etches of Si and SiO₂, and missed our mark. Three of those, all by halogens or their atoms, had a stage for which no path to a stable product was found, and the other five were off by 0.8 eV on average (about 80%). These checks, and any counts of repeated searches, are from calculations in our DFT code, another code. The quickest 26 of 28 steps that were searched afresh in both codes had the same sort of outcome, though in one a search found only a part of the path. Their r²SCAN+rVV10 barriers and other energies differed by a mean 0.018 eV (under 2%), and by at most 0.05 eV but for two reaction energies (0.13 and 0.28 eV), whose searches probably found different products. The other 2 weren't compared.", "In a random 44 steps with a whole barrier, a harder search from another seed moved that by a mean 0.04 eV (3%), and lowered no highest saddle by over 0.05 eV, but in two it found only a barrier 0.3 or 0.5 eV (5 or 48%) higher. Of eight with a partial or stray path, it lowered one by 1.05 eV (75% of those barriers' mean). Of 11 with no barrier, it gave a saddle in one. ", "Energies are electronic ones, extrapolated to no smearing, with no zero-point, thermal or entropy terms and no spin–orbit coupling. They hold for this slab and coverage, and the slab's size wasn't varied for this case.", "A surface that earlier steps prepared may not be in its lowest form. ", "An earlier step can leave the site far uphill, by up to 4 eV on diamond and SiC and about 1 eV on H-ended (110) faces of Si and Ge. The next step can relieve that strain, which may then be half or more of its reaction energy."], "reacting_bonds": {"mechanism_searched": "The reacting Si atom gains F, and the Si atom from which it parts gains H. The proton goes by way of NH₃, which takes it and gives up one of its own.", "site_and_mechanism": "by a relay", "bonds_to_form": ["Si49–F87", "N89–H88", "Si58–H90"], "bonds_to_break": ["F87–H88", "N89–H90", "Si49–Si58"]}, "outcome": "Two saddles were found on the path.", "values": [{"quantity": "barrier", "definition": "The energy of saddle 2 less that of intermediate 1. It's the path's largest rise from a minimum to a later saddle. Each method takes its own largest such value, among the sound states that it calculated, so in CCSD(T) on a cluster, HSE06-D3(BJ), rev-vdW-DF2, RPBE and ωB97M-V on a cluster it's from the adsorbed complex to saddle 2.", "eV": {"r²SCAN+rVV10": 0.82, "CCSD(T) on a cluster": 0.96, "HSE06-D3(BJ)": 0.94, "rev-vdW-DF2": 0.87, "RPBE": 1.33, "ωB97M-V on a cluster": 0.9}, "agreement": "The slab's 3 methods with dispersion span 0.12 eV, or 15% of r²SCAN+rVV10's value.", "zero_point_term_to_add_eV": {"r²SCAN+rVV10": -0.15}}, {"quantity": "saddle's energy from the gas", "definition": "The energy of saddle 2 less that of the reactants apart. It's negative where the saddle lies below the gas's level.", "eV": {"r²SCAN+rVV10": -0.21, "CCSD(T) on a cluster": 0.15, "HSE06-D3(BJ)": 0.01, "rev-vdW-DF2": -0.09, "RPBE": 0.81, "ωB97M-V on a cluster": 0.03}, "agreement": "The slab's 3 methods with dispersion lie on both sides of zero, and span 0.22 eV, or 105% of r²SCAN+rVV10's value. RPBE, without dispersion, has the opposite sign to r²SCAN+rVV10. CCSD(T) on a cluster has the opposite sign to r²SCAN+rVV10.", "zero_point_term_to_add_eV": {"r²SCAN+rVV10": 0.08}}, {"quantity": "reverse barrier", "definition": "The energy of saddle 2 less that of the path's end. It's the largest such rise on the way back from the path's end.", "eV": {"r²SCAN+rVV10": 0.92, "CCSD(T) on a cluster": 1.28, "HSE06-D3(BJ)": 0.9, "rev-vdW-DF2": 0.83, "RPBE": 0.93, "ωB97M-V on a cluster": 1.23}, "agreement": "The slab's 3 methods with dispersion span 0.09 eV, or 10% of r²SCAN+rVV10's value.", "zero_point_term_to_add_eV": {"r²SCAN+rVV10": -0.03}}, {"quantity": "largest rise", "definition": "Each method's own largest rise from one state to a later one, between the reactants and the products, among the states that it calculated. In r²SCAN+rVV10 it's from intermediate 1 to saddle 2.", "eV": {"r²SCAN+rVV10": 0.82, "CCSD(T) on a cluster": 0.96, "HSE06-D3(BJ)": 0.94, "rev-vdW-DF2": 0.87, "RPBE": 1.33, "ωB97M-V on a cluster": 0.9}, "agreement": "The slab's 3 methods with dispersion span 0.12 eV, or 15% of r²SCAN+rVV10's value.", "zero_point_term_to_add_eV": {"r²SCAN+rVV10": -0.15}}, {"quantity": "adsorption energy", "definition": "The energy of the adsorbed complex less that of the reactants apart. It's negative where the gas binds, before it reacts. Only places near the reacting sites were searched.", "eV": {"r²SCAN+rVV10": -1.0, "CCSD(T) on a cluster": -0.81, "HSE06-D3(BJ)": -0.92, "rev-vdW-DF2": -0.96, "RPBE": -0.51, "ωB97M-V on a cluster": -0.88}, "agreement": "The slab's 3 methods with dispersion agree on the sign, and span 0.08 eV, or 8% of r²SCAN+rVV10's value. RPBE, without dispersion, has the same sign as r²SCAN+rVV10.", "zero_point_term_to_add_eV": {"r²SCAN+rVV10": 0.16}}, {"quantity": "reaction energy", "definition": "The energy of the products apart less that of the reactants apart. It's negative where the step releases energy. The surface after was relaxed from this path's end, and may not be in its lowest form.", "eV": {"r²SCAN+rVV10": -0.92, "CCSD(T) on a cluster": -0.95, "HSE06-D3(BJ)": -0.69, "rev-vdW-DF2": -0.72, "RPBE": -0.18, "ωB97M-V on a cluster": -0.99}, "agreement": "The slab's 3 methods with dispersion agree on the sign, and span 0.23 eV, or 25% of r²SCAN+rVV10's value. RPBE, without dispersion, has the same sign as r²SCAN+rVV10.", "zero_point_term_to_add_eV": {"r²SCAN+rVV10": 0.05}}, {"quantity": "reaction energy before anything leaves", "definition": "The energy of the path's end less that of the reactants apart.", "eV": {"r²SCAN+rVV10": -1.13, "CCSD(T) on a cluster": -1.13, "HSE06-D3(BJ)": -0.89, "rev-vdW-DF2": -0.92, "RPBE": -0.12, "ωB97M-V on a cluster": -1.21}, "agreement": "The slab's 3 methods with dispersion agree on the sign, and span 0.24 eV, or 21% of r²SCAN+rVV10's value. RPBE, without dispersion, has the same sign as r²SCAN+rVV10.", "zero_point_term_to_add_eV": {"r²SCAN+rVV10": 0.11}}, {"quantity": "desorption energy of what leaves", "definition": "The energy of the products apart less that of the path's end. It includes the surface's relaxation afterwards, and no barrier to it was searched for.", "eV": {"r²SCAN+rVV10": 0.21, "CCSD(T) on a cluster": 0.18, "HSE06-D3(BJ)": 0.19, "rev-vdW-DF2": 0.2, "RPBE": -0.06, "ωB97M-V on a cluster": 0.22}, "agreement": "The slab's 3 methods with dispersion agree on the sign, and span 0.02 eV, or 10% of r²SCAN+rVV10's value. RPBE, without dispersion, has the opposite sign to r²SCAN+rVV10.", "zero_point_term_to_add_eV": {"r²SCAN+rVV10": -0.05}}], "rate_constants": {"about": "log₁₀ of rates in s⁻¹ over one saddle at one site, by harmonic transition-state theory. Each takes its method's energies, and r²SCAN+rVV10's quantum vibrations of the atoms that the zero-point terms cover, with those under 50 cm⁻¹ raised to that. The spread is that of the methods with dispersion. It isn't the whole error, since tunnelling, other paths, anharmonic motion and the other atoms' entropy are left out. None is given where a barrier is too low for the theory, or from a molecule that the method binds by under 3kT. They haven't been checked against measurements, and aren't rates of growth or etching.", "tables": [{"of": "From intermediate 1 over saddle 2. In CCSD(T) on a cluster, HSE06-D3(BJ), rev-vdW-DF2 and ωB97M-V on a cluster another of the path's rises is larger, so there the step can be slower than this.", "rates": [{"celsius": 25, "log10_per_second": {"r²SCAN+rVV10": 1.5, "CCSD(T) on a cluster": 1.5, "HSE06-D3(BJ)": 1.2, "rev-vdW-DF2": 1.2, "RPBE": null, "ωB97M-V on a cluster": 1.6}, "spread_in_decades": 0.4}, {"celsius": 250, "log10_per_second": {"r²SCAN+rVV10": 6.6, "CCSD(T) on a cluster": 6.6, "HSE06-D3(BJ)": 6.4, "rev-vdW-DF2": 6.4, "RPBE": null, "ωB97M-V on a cluster": 6.6}, "spread_in_decades": 0.2}, {"celsius": 600, "log10_per_second": {"r²SCAN+rVV10": 9.4, "CCSD(T) on a cluster": 9.4, "HSE06-D3(BJ)": 9.3, "rev-vdW-DF2": 9.3, "RPBE": null, "ωB97M-V on a cluster": 9.4}, "spread_in_decades": 0.1}]}, {"of": "Backwards from the path's end over saddle 2. The molecule can desorb instead, so this doesn't rank gases by how readily they react.", "rates": [{"celsius": 25, "log10_per_second": {"r²SCAN+rVV10": -3.4, "CCSD(T) on a cluster": -9.6, "HSE06-D3(BJ)": -3.2, "rev-vdW-DF2": -1.9, "RPBE": null, "ωB97M-V on a cluster": -8.8}, "spread_in_decades": 7.7}, {"celsius": 250, "log10_per_second": {"r²SCAN+rVV10": 2.9, "CCSD(T) on a cluster": null, "HSE06-D3(BJ)": 3.0, "rev-vdW-DF2": 3.7, "RPBE": null, "ωB97M-V on a cluster": -0.2}}]}]}, "notes": ["Where two minima follow each other on the path, the saddle between them wasn't located. They can differ in conformation or in bonding.", "A separate search over sites and conformers found no product of this equation alone that lies more than 0.05 eV below this path's."], "states": {"about": "All of these are r²SCAN+rVV10's, unless a key names another method. An atom's number is its place in the cell, and a bonded neighbour is any atom within about 1.3 times the sum of the covalent radii, which at a saddle can be a mere contact. Energies count from the surface before the step, with any arriving gas far away. An imaginary wavenumber is from DFT's curvature along a direction that the optimiser's model gave, so its size is roughly a lower limit. Stiff vibrations are the harmonic ones above 1300 cm⁻¹, of the atoms around the reacting bonds alone. A slab's gap and edges are those of the whole thin slab at its k-points, surface states and underside included, so they aren't the material's own. Those points omit Γ, so they can overstate even the slab's gap, and serve only to compare states. Where a molecule has no bound empty level, its LUMO is a state of its box. The dipole is the whole cell's, and is positive where its positive end is on top. Bader's charges are left out where their basins were doubtful, and on a slab with covalent bonds between like atoms, where their signs can mislead. Hirshfeld's are on another scale, and are usually several times smaller. ", "in_order": [{"state": "the surface before the step", "is": "a minimum", "lengths_Å": {"Si49–Si58": 2.35}, "stiff_vibrations_per_cm": [2154, 2171], "bonded_neighbours_Å": {"Si49": "F85 1.62, F84 1.62, Si58 2.35, Si46 2.38", "Si58": "H81 1.49, Si51 2.35, Si49 2.35, Si40 2.36"}, "hirshfeld_charges_e": {"Si49": 0.3, "Si58": 0.07}, "gap_eV": {"r²SCAN+rVV10": 2.05, "HSE06-D3(BJ)": 2.49}, "band_edges_from_the_vacuum_eV": {"r²SCAN+rVV10": {"highest_filled": -5.5, "lowest_empty": -3.45}, "HSE06-D3(BJ)": {"highest_filled": -5.75, "lowest_empty": -3.26}}, "dipole_e_Å": -0.14}, {"state": "the first arriving gas", "is": "a molecule of HF", "lengths_Å": {"F87–H88": 0.92}, "stiff_vibrations_per_cm": [4055], "bonded_neighbours_Å": {"F87": "H88 0.92", "H88": "F87 0.92"}, "hirshfeld_charges_e": {"F87": -0.22, "H88": 0.22}, "homo_lumo_gap_eV": {"r²SCAN+rVV10": 9.72, "HSE06-D3(BJ)": 10.73}}, {"state": "the second arriving gas", "is": "a molecule of NH₃", "lengths_Å": {"N89–H90": 1.01}, "stiff_vibrations_per_cm": [1663, 1665, 3449, 3570, 3574], "bonded_neighbours_Å": {"N89": "H91 1.01, H90 1.01, H92 1.01", "H90": "N89 1.01"}, "hirshfeld_charges_e": {"N89": -0.3, "H90": 0.1}, "homo_lumo_gap_eV": {"r²SCAN+rVV10": 6.21, "HSE06-D3(BJ)": 6.75}}, {"state": "the adsorbed complex", "is": "a minimum off the path, the lowest that was found with the gas whole, which may lie at another site", "energy_eV": -1.0, "lengths_Å": {"N89–H88": 1.56, "F87–H88": 0.99, "N89–H90": 1.02, "H90–F84": 2.15, "F87–Si51": 3.15}, "stiff_vibrations_per_cm": [1649, 1665, 2170, 2188, 2704, 3440, 3548, 3568], "bonded_neighbours_Å": {"Si51": "H74 1.49, Si60 2.33, Si58 2.35, Si48 2.37", "F84": "Si49 1.63", "F87": "H88 0.99", "H88": "F87 0.99", "N89": "H91 1.01, H92 1.02, H90 1.02", "H90": "N89 1.02"}, "hirshfeld_charges_e": {"Si51": 0.07, "F84": -0.16, "F87": -0.27, "H88": 0.09, "N89": -0.19, "H90": 0.11}, "gap_eV": {"r²SCAN+rVV10": 2.05, "HSE06-D3(BJ)": 2.49}, "dipole_e_Å": 0.12}, {"state": "the path's start", "is": "a minimum", "energy_eV": -0.92, "lengths_Å": {"Si49–F87": 2.75, "N89–H88": 1.53, "Si58–H90": 4.16, "F87–H88": 1.0, "N89–H90": 1.02, "Si49–Si58": 2.36}}, {"state": "saddle 1", "is": "a saddle", "energy_eV": -0.86, "lengths_Å": {"Si49–F87": 2.2, "N89–H88": 1.33, "Si58–H90": 3.97, "F87–H88": 1.09, "N89–H90": 1.02, "Si49–Si58": 2.37}, "angles_deg": {"H88–F87–Si49": 121, "Si58–Si49–F87": 79, "F87–H88–N89": 179, "H90–N89–H88": 110, "N89–H90–Si58": 87, "Si49–Si58–H90": 75}, "bonded_neighbours_Å": {"Si49": "F84 1.61, F85 1.62, F87 2.20, Si58 2.37, Si46 2.44", "Si58": "H81 1.50, Si51 2.35, Si40 2.36, Si49 2.37", "F87": "H88 1.09, Si49 2.20", "H88": "F87 1.09, N89 1.33", "N89": "H91 1.01, H92 1.01, H90 1.02, H88 1.33", "H90": "N89 1.02"}, "hirshfeld_charges_e": {"Si49": 0.31, "Si58": 0.06, "F87": -0.21, "H88": 0.1, "N89": -0.14, "H90": 0.12}, "gap_eV": {"r²SCAN+rVV10": 2.04, "HSE06-D3(BJ)": 2.47}, "dipole_e_Å": 0.5}, {"state": "intermediate 1", "is": "a minimum", "energy_eV": -1.03, "lengths_Å": {"Si49–F87": 1.76, "N89–H88": 1.07, "Si58–H90": 4.34, "F87–H88": 1.46, "N89–H90": 1.03, "Si49–Si58": 2.4}, "bonded_neighbours_Å": {"Si49": "F84 1.61, F85 1.63, F87 1.76, Si58 2.40, Si46 2.56", "Si58": "H81 1.51, Si51 2.35, Si40 2.35, Si49 2.40", "F87": "Si49 1.76", "H88": "N89 1.07", "N89": "H91 1.02, H92 1.03, H90 1.03, H88 1.07", "H90": "N89 1.03"}, "hirshfeld_charges_e": {"Si49": 0.3, "Si58": 0.04, "F87": -0.2, "H88": 0.12, "N89": -0.06, "H90": 0.15}, "gap_eV": {"r²SCAN+rVV10": 1.96, "HSE06-D3(BJ)": 2.39}, "dipole_e_Å": 0.81}, {"state": "intermediate 2", "is": "a minimum", "energy_eV": -1.03, "lengths_Å": {"Si49–F87": 1.77, "N89–H88": 1.04, "Si58–H90": 4.14, "F87–H88": 3.05, "N89–H90": 1.02, "Si49–Si58": 2.41}}, {"state": "saddle 2", "is": "a saddle", "energy_eV": -0.21, "lengths_Å": {"Si49–F87": 1.61, "N89–H88": 1.02, "Si58–H90": 1.87, "F87–H88": 2.62, "N89–H90": 1.26, "Si49–Si58": 3.26}, "angles_deg": {"H88–F87–Si49": 127, "Si58–Si49–F87": 94, "F87–H88–N89": 82, "H90–N89–H88": 107, "N89–H90–Si58": 162, "Si49–Si58–H90": 62}, "imaginary_wavenumber_per_cm": 622, "bonded_neighbours_Å": {"Si49": "F84 1.60, F85 1.61, F87 1.61, Si46 2.44", "Si58": "H81 1.52, H90 1.87, Si40 2.35, Si51 2.35", "F87": "Si49 1.61", "H88": "N89 1.02", "N89": "H91 1.01, H92 1.01, H88 1.02, H90 1.26", "H90": "N89 1.26, Si58 1.87"}, "hirshfeld_charges_e": {"Si49": 0.43, "Si58": -0.02, "F87": -0.17, "H88": 0.13, "N89": -0.1, "H90": 0.04}, "gap_eV": {"r²SCAN+rVV10": 1.95, "HSE06-D3(BJ)": 2.39}, "dipole_e_Å": 0.55}, {"state": "the path's end", "is": "a minimum", "energy_eV": -1.13, "lengths_Å": {"Si49–F87": 1.59, "N89–H88": 1.01, "Si58–H90": 1.48, "F87–H88": 3.31, "N89–H90": 2.94, "Si49–Si58": 3.69}, "stiff_vibrations_per_cm": [1649, 1656, 2181, 2235, 2251, 3445, 3569, 3574], "bonded_neighbours_Å": {"Si49": "F84 1.59, F85 1.59, F87 1.59, Si46 2.40", "Si58": "H90 1.48, H81 1.48, Si51 2.35, Si40 2.35", "F87": "Si49 1.59", "H88": "N89 1.01", "N89": "H92 1.01, H91 1.01, H88 1.01", "H90": "Si58 1.48"}, "hirshfeld_charges_e": {"Si49": 0.46, "Si58": 0.12, "F87": -0.16, "H88": 0.11, "N89": -0.25, "H90": -0.08}, "gap_eV": {"r²SCAN+rVV10": 2.06, "HSE06-D3(BJ)": 2.5}, "dipole_e_Å": 0.18}, {"state": "the surface after the step", "is": "a minimum", "lengths_Å": {"Si49–F87": 1.59, "Si58–H90": 1.48, "Si49–Si58": 3.69}, "stiff_vibrations_per_cm": [2181, 2195, 2244], "bonded_neighbours_Å": {"Si49": "F84 1.59, F87 1.59, F85 1.59, Si46 2.41", "Si58": "H90 1.48, H81 1.49, Si40 2.34, Si51 2.35", "F87": "Si49 1.59", "H90": "Si58 1.48"}, "hirshfeld_charges_e": {"Si49": 0.47, "Si58": 0.13, "F87": -0.16, "H90": -0.07}, "gap_eV": {"r²SCAN+rVV10": 2.06, "HSE06-D3(BJ)": 2.5}, "band_edges_from_the_vacuum_eV": {"r²SCAN+rVV10": {"highest_filled": -5.54, "lowest_empty": -3.48}, "HSE06-D3(BJ)": {"highest_filled": -5.8, "lowest_empty": -3.3}}, "dipole_e_Å": -0.18}, {"state": "the leaving gas", "is": "a molecule of NH₃", "lengths_Å": {"N89–H88": 1.01}, "stiff_vibrations_per_cm": [1661, 1662, 3443, 3564, 3565], "bonded_neighbours_Å": {"H88": "N89 1.01", "N89": "H92 1.01, H91 1.01, H88 1.01"}, "hirshfeld_charges_e": {"H88": 0.1, "N89": -0.3}, "homo_lumo_gap_eV": {"r²SCAN+rVV10": 6.21, "HSE06-D3(BJ)": 6.76}}]}, "structures": {"about": "Positions in Å of the reacting groups and the atoms that hold them, with the vacuum along +z. The minima and saddles are r²SCAN+rVV10's. The slab is periodic in its plane, so two bonded atoms may be printed a cell apart.", "the path's start": "Si40 7.65 6.75 12.96; Si46 5.80 2.69 13.03; Si49 6.23 3.64 15.18; Si51 9.66 4.14 14.89; Si58 7.71 5.47 14.95; H81 7.75 6.45 16.07; F84 7.21 2.58 15.87; F85 4.92 3.42 16.07; F87 6.83 4.56 17.70; H88 6.29 5.37 17.93; N89 5.47 6.62 18.25; H90 4.74 6.76 17.56; H91 5.02 6.57 19.16; H92 6.05 7.45 18.25", "saddle 1": "Si40 7.65 6.75 12.95; Si46 5.81 2.74 13.09; Si49 6.18 3.69 15.30; Si51 9.65 4.13 14.88; Si58 7.72 5.46 14.92; H81 7.81 6.44 16.05; F84 7.16 2.57 15.91; F85 4.78 3.25 15.98; F87 6.41 4.49 17.34; H88 5.94 5.44 17.64; N89 5.39 6.59 18.02; H90 4.90 7.01 17.24; H91 4.72 6.44 18.77; H92 6.09 7.24 18.34", "saddle 2": "Si40 7.68 6.78 12.98; Si46 5.81 2.66 13.17; Si49 6.00 3.00 15.58; Si51 9.66 4.14 14.84; Si58 7.85 5.63 15.02; H81 8.58 6.71 15.79; F84 7.36 3.05 16.42; F85 5.57 1.51 15.99; F87 4.97 3.78 16.55; H88 5.06 6.32 17.19; N89 6.01 6.07 17.46; H90 6.60 5.71 16.41; H91 6.49 6.86 17.86; H92 5.98 5.28 18.11", "the path's end": "Si40 7.69 6.81 12.96; Si46 5.78 2.59 13.15; Si49 5.90 2.87 15.52; Si51 9.70 4.16 14.89; Si58 8.05 5.82 15.07; H81 8.59 6.96 15.85; F84 7.36 3.10 16.09; F85 5.60 1.43 16.15; F87 4.97 3.76 16.46; H88 7.48 5.01 18.21; N89 8.48 5.05 18.00; H90 6.74 5.47 15.66; H91 8.91 5.66 18.69; H92 8.84 4.11 18.16"}, "run_times": ["search for the lowest product with the learned potential PET-MAD and D3(BJ), 3 runs (86 to 92 atoms): 214 to 304 s each on 16 vCPUs (AMD EPYC).", "relaxations with the learned potential PET-MAD and D3(BJ) (86 atoms): 125 s on 8 vCPUs (AMD EPYC).", "search for the step's paths with the learned potential PET-MAD and D3(BJ) (92 atoms): 3,193 s on 16 vCPUs (AMD EPYC).", "starts for a second search with the learned potential PET-MAD and D3(BJ) (92 atoms): 276 s on 8 vCPUs (AMD EPYC).", "searches for saddles and their ends with a learned potential, and not DFT (92 atoms): 73 s on one shared H100.", "single points on a second search's paths with the learned potential PET-MAD and D3(BJ) (92 atoms): 76 s on 4 vCPUs (AMD EPYC).", "first guesses at the step's saddles with the learned potential PET-MAD and D3(BJ) (88 atoms): 208 s on 16 vCPUs (AMD EPYC).", "relaxations with a learned potential, and not DFT (88 atoms): 48 s on one shared H100.", "checks of the proposed structures with the learned potential PET-MAD and D3(BJ) (88 atoms): 25 s on 8 vCPUs (AMD EPYC).", "single points of a molecule or a capped cluster in HSE06-D3(BJ), ωB97M-V, r²SCAN+rVV10, in a triple-zeta basis, in PySCF, 10 runs (2 to 28 atoms): 8 to 347 s each on 8 vCPUs (AMD EPYC).", "CCSD(T) of a molecule or a capped cluster in a triple-zeta basis, with MP2 in a quadruple-zeta one, in PySCF, 7 runs (22 to 28 atoms): 624 to 2,733 s each on 16 vCPUs (AMD EPYC, Intel Xeon).", "CCSD(T) of a molecule or a capped cluster in a triple-zeta basis, with MP2 in a quadruple-zeta one, in PySCF, 3 runs (2 to 4 atoms): 7 to 10 s each on 8 vCPUs (AMD EPYC)."]}